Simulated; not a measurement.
{"formula": "SrCrF4", "space_group": "I4/mcm", "property": "surface energy and band edges", "of": {"face": "(1 0 1)", "terminations": ["F, with Cr at 0.25 Å beneath it as cut", "F, with Sr at 0.26 Å beneath it as cut"]}, "method": {"name": "r²SCAN+U (U = 1 eV on Cr) on a slab, with HSE06 for the band edges that are marked so", "program": "dft", "known_error": "Magnets with a gap are untested, and on ten faces of other crystals ionisation energies were on average 0.8 eV too low in r²SCAN and 0.4 eV off in HSE06, and up to 1.7 and 1.1 too low. No slab in those tests had a U."}, "notes": ["The slab was started in the crystal's magnetic order, and no other was tried at the face.", "The band edges are the crystal's own, and leave out the face's states in the gap, which either side may hold.", "The moments are sizes, for each element's outermost atoms, however deep those lie. Each is within a sphere whose radius is about 0.4 of its atom's shortest bond, so a change in that bond at the face changes the value by that alone.", "The cut breaks 11.5 Sr–F (2.49 Å) and 2.9 Cr–F (1.97 Å) bonds per nm², for the two new faces together.", "The slab's two sides differ, so its energy and stress are their means, and any pair of numbers is in the order of the terminations.", "The slab is bare and stoichiometric. A learned potential (PET-OMat) chose its cut and starting positions, from which r²SCAN+U relaxed it, with its middle held. A reconstruction may have been missed.", "The remaining notes are on the crystal's structure and ground state.", "In our tests on five chlorides and bromides, the gap in r²SCAN with a U was up to 1.5 eV too narrow. We have tested no fluoride, whose gap may be several eV too narrow.", "r²SCAN+U can choose the wrong magnetic order, or give one to a crystal that really has none.", "With a U, an order of the d orbitals can distort a crystal far more than it really does."], "caution": "Some of these results are doubtful; see the notes after them.", "values": {"mean_surface_energy_J_per_m2": 0.67, "ionisation_energy_eV": [5.33, 3.81], "electron_affinity_eV": [2.12, 0.6], "ionisation_energy_hse06_eV": [6.11, 4.64], "electron_affinity_hse06_eV": [1.76, 0.29], "filled_surface_states_above_valence_top_eV": 0.27, "empty_surface_states_below_conduction_bottom_eV": 0.22, "mean_tensile_surface_stress_averaged_over_directions_N_per_m": 0.0, "outer_atoms_move_out_from_slab_middle_A": [{"F": -0.02}, {"F": -0.02}], "moment_within_spheres_of_topmost_atoms_μB": [{"Cr": 3.0}, {"Cr": 3.05}], "their_moment_within_spheres_in_the_crystal_μB": [{"Cr": 3.07}, {"Cr": 3.07}]}, "structure": {"cell": {"a": 5.688, "c": 10.878}, "sites": [["Sr", "4a", 0, 0, 0.25], ["Cr", "4d", 0, 0.5, 0.5], ["F", "16l", 0.176, 0.676, 0.126]], "relaxed_in": "r²SCAN+U (U = 1 eV on Cr)", "starting_structure": "a calculated one from the Materials Project", "slab": {"atoms": 48, "thickness_A": 20.2, "surface_cell": {"a": 5.69, "b": 6.76, "gamma": 114.9}}}, "ground_state": {"method": "r²SCAN+U", "program": "dft", "energy_above_hull_meV_per_atom": 0, "magnetic_order": "ferromagnetic", "kind_of_order_is_decided_in_this_method": false}, "notes_on_the_results": {"notes": ["Relaxing forms new Cr–F bonds of 2.06 Å in place of severed ones.", "The lowest of the face's empty states lies only 0.82 eV under the lower of the two vacuum levels. If it's on that side, it may reach well outside the face.", "In HSE06 the crystal and the slab may have their open shells in different states, so its band edges are less sure.", "In the slab's middle, the orbitals that have a U started from the crystal's own filling. Near its faces they went on from a thinner slab's, which had started from that too. The free atoms were slightly shaken. Some or all of the outer Cr ions ended in another filling than the crystal's. The outer ions' other fillings weren't searched, and one may lie lower.", "The remaining notes are on the crystal's structure and ground state.", "The crystal's relaxation moved far from the starting structure.", "Learned potentials relaxed some other structures of this formula and put them higher, and DFT didn't calculate them, so one may still be lower.", "The lowest calculated mixture of competing phases rests on the fitted energy of Cr, with which that metal's compounds are usually off by 0.1 eV for each of its atoms, and seldom by over 0.3. Alloys and other metal-rich compounds of Cr are left out in r²SCAN+U, and one of them might lower the mixture.", "The magnetic order is undecided, since the lowest states are too close to rank with confidence.", "The gap depends on the order: in r²SCAN+U and on the same k-points, another state, with opposed spins and no net moment, has a gap that is 0.18 eV wider."]}, "run_times": {"this_property": ["The learned potential PET-OMat, first guess at the structure, which DFT may not use (12 atoms): 13 s on 4 vCPUs (AMD EPYC).", "The learned potential PET-OMat, screening and relaxations of candidate slabs, 3 runs (at most 96 atoms): from 40 s (1 face) to 6.2 min (12 faces) on 16 vCPUs, summing to 8.9 min.", "r²SCAN+U relaxation in a fixed cell, 9 runs (spin-polarised): from 12 s (12 atoms, 72 k-points, 4 steps) to 2.0 min (72 atoms, 6 k-points, cell with vacuum, 6 steps) on 16 vCPUs (AMD EPYC), summing to 7.5 min.", "r²SCAN+U single point, 3 runs (12 atoms, spin-polarised): from 22 s (80 k-points) to 42 s (72 k-points) on 4 vCPUs (AMD EPYC), summing to 88 s.", "r²SCAN+U single point, 10 runs (spin-polarised, cell with vacuum): from 12 s (24 atoms, 9 k-points) to 72 s (72 atoms, 8 k-points) on 16 vCPUs (AMD EPYC), summing to 6.5 min.", "r²SCAN+U single point with band energies, 3 runs (spin-polarised, cell with vacuum): from 1.9 min (48 atoms, 12 k-points, bands at 29 k-points) to 4.0 min (72 atoms, 8 k-points, bands at 22 k-points) on 16 vCPUs (AMD EPYC), summing to 8.2 min.", "r²SCAN+U single point with band energies, 2 runs (12 atoms, bands at 1 k-point, spin-polarised): 12 s (32 k-points) and 15 s (75 k-points) on 4 vCPUs (AMD EPYC).", "HSE06 single point (12 atoms, 32 k-points, spin-polarised): 11 s on 16 vCPUs (AMD EPYC).", "HSE06 single point, 3 runs (spin-polarised, cell with vacuum): from 10 min (24 atoms, 9 k-points) to 44 min (48 atoms, 6 k-points) on 16 vCPUs (AMD EPYC), summing to 68 min.", "Together these used 27 vCPU-hours.", "These runs were for 3 cuts of its faces together."]}}